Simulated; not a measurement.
{"formula": "YPtSb", "space_group": "F-43m", "property": "relaxed structure and ground state", "method": {"name": "vdW-DF3-opt2", "program": "VASP 6.6.1", "in_general": "The crystal is relaxed with density functional theory in VASP, a plane-wave PAW code, using vdW-DF3-opt2, a nonlocal van der Waals functional, with spin. DFT starts from a learned potential's guess (PET-MAD or PET-OMat) where that lies near the starting structure, and from the starting structure too where the guess goes far. A few collinear magnetic orders are tried wherever a moment survives, and the relaxation keeps the starting symmetry unless such an order lowers it. All this is at 0 K, for perfectly ordered crystals, without zero-point energy, spin–orbit coupling or a Hubbard U. VASP gives the energies, forces and stresses, and our own optimiser moves the atoms and the cell, with the stress corrected for the finite cutoff."}, "values": {"volume_Å3_per_atom": 23.68, "density_g_per_cm3": 9.48, "formation_energy_eV_per_atom": -1.212, "band_gap_eV": 0.13, "least_direct_gap_eV": 0.13, "magnetic_order": "none"}, "structure": {"cell": {"a": 6.574}, "sites": [["Y", "4a", 0, 0, 0], ["Pt", "4c", 0.25, 0.25, 0.25], ["Sb", "4b", 0.5, 0.5, 0.5]], "relaxed_in": "vdW-DF3-opt2", "starting_structure": "a measured one from the Crystallography Open Database", "before_relaxation": {"space_group": "F-43m", "cell": {"a": 6.516}, "sites": [["Y", "4a", 0, 0, 0], ["Pt", "4c", 0.25, 0.25, 0.25], ["Sb", "4b", 0.5, 0.5, 0.5]]}}, "measured": ["Measured at an unlisted temperature: a = 6.516 Å (Proc. Rare Earth Res. Conf., 11th 2, 642, 1974; COD 1537831). The relaxed volume is 2.7% larger."], "notes_on_the_results": {"notes": ["Relaxed YPtSb: space group F-43m, 3 atoms in the primitive cell, 23.68 Å³ per atom, 9.48 g/cm³", "Neighbours: Y has 4 Pt at 2.85 Å and 6 Sb at 3.29 Å. Pt has 4 Y at 2.85 Å and 4 Sb at 2.85 Å. Sb has 4 Pt at 2.85 Å and 6 Y at 3.29 Å.", "Formation energy: −1.212 eV per atom, from hcp Y (space group P6_3/mmc), fcc Pt (space group Fm-3m) and rhombohedral Sb (space group R-3m).", "Magnetism: no moments survive from a start with parallel spins.", "Band gap (vdW-DF3-opt2): 0.13 eV, direct, at Γ."]}, "run_times": {"this_calculation": ["VASP, vdW-DF3-opt2 single point, 3 runs (3 atoms): from 28 s (8×8×8 k-mesh) to 2.9 min (7×7×7 k-mesh) on 16 vCPUs (AMD EPYC), summing to 4.1 min.", "The learned potential PET-OMat, finite-difference Hessian to precondition DFT's relaxation (3 atoms): 7 s on 4 vCPUs (AMD EPYC).", "VASP, vdW-DF3-opt2 relaxation (3 atoms, 7×7×7 k-mesh, 3 steps): 57 s on 16 vCPUs (AMD EPYC).", "VASP, vdW-DF3-opt2 single point with band energies (3 atoms, 7×7×7 k-mesh, bands at 76 k-points): 42 s on 16 vCPUs (AMD EPYC).", "Together these used 92 vCPU-minutes."]}}